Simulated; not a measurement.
{"formula": "Zr3NiIr2ZnGa2", "space_group": "Amm2", "property": "relaxed structure and formation energy", "method": {"name": "r²SCAN", "program": "dft", "known_error": "On alloys and other crystals with few anions or none in our tests, it missed measured formation enthalpies by 0.05 eV per atom and volumes by 1.5% on average. Its competing phases and elements may have used any of our builds. Put on one zero, their energies agreed within 0.13 meV per atom in nine of ten, but about one magnetic run in fifty ended in another state."}, "notes": ["A learned potential took the relaxation's first steps, and DFT finished it. No distortion of lower symmetry was looked for, except any that an order of spins or orbitals brings, so the crystal may be unstable against one.", "The values with spin–orbit coupling rest on a further run, with no atom moved. All the others leave it out.", "The hull is built from a list of measured and predicted phases of these elements, in the same method. Most of those were relaxed by a learned potential and then loosely by DFT, which in a few left the potential's cell as it was.", "In our tests the cohesive energies of 22 transition metals missed by 0.4 eV per atom on average, and a compound carries its elements' errors in proportion.", "The states at the Fermi level are averaged over about 0.1 eV.", "A label such as Zr1 counts that element's sites, in the structure's order.", "Our list of phases has no other structure of this formula, so none was compared."], "values": {"formation_energy_eV_per_atom": -0.795, "energy_above_hull_meV_per_atom": 24, "cohesive_energy_eV_per_atom": 5.59, "band_gap_eV": 0.0, "states_at_fermi_level_per_eV_per_atom": 0.53, "unenhanced_sommerfeld_coefficient_mJ_per_K2_per_mol_of_atoms": 1.24, "density_g_per_cm3": 10.26, "volume_Å3_per_atom": 16.58, "magnetic_order": "none", "formation_energy_with_spin_orbit_eV_per_atom": -0.792, "band_gap_with_spin_orbit_eV": 0.0, "states_at_fermi_level_with_spin_orbit_per_eV_per_atom": 0.57, "dimensions_of_bonding": 3, "is_polar": true, "nearest_neighbours_Å": {"Ni–Ga": 2.46, "Ni–Zn": 2.52, "Ir–Ga": 2.7, "Zr–Ir": 2.76}, "neighbours": {"Zr1": "4 Ir at 2.76 Å, 1 Ni at 2.85 Å, 2 Zn at 2.97 Å, 4 Ga at 3.03 Å and 2 Zr at 3.35 Å", "Zr2": "4 Ir at 2.76 Å, 1 Ni at 2.85 Å, 2 Zn at 2.99 Å, 4 Ga at 3.02 Å and 2 Zr at 3.35 Å", "Ni": "4 Ga at 2.46 Å, 2 Zn at 2.52 Å and 3 Zr at 2.85 Å", "Ir": "2 Ga at 2.70 and 2.72 Å, 1 Zn at 2.73 Å and 6 Zr at 2.76 Å", "Zn": "2 Ni at 2.52 Å, 2 Ir at 2.73 Å and 6 Zr (2 at 2.97 and 4 at 2.99 Å)", "Ga": "2 Ni at 2.46 Å, 2 Ir at 2.70 and 2.72 Å and 6 Zr (4 at 3.02 and 2 at 3.03 Å)"}, "shortest_distances_of_other_pairs_Å": {"Ga–Ga": 3.14, "Zn–Ga": 3.17, "Ni–Ni": 3.35, "Ir–Ir": 3.35, "Zn–Zn": 3.35}, "lowest_mixture_of_other_formulas": [{"formula": "Zr3NiIr2Ga3", "space_group": "P-62m", "share_of_atoms": 0.5, "formation_energy_eV_per_atom": -0.867, "structure_is_from": "OQMD"}, {"formula": "ZrIrZn", "space_group": "Cmcm", "share_of_atoms": 0.333, "formation_energy_eV_per_atom": -0.81, "structure_is_from": "Alexandria"}, {"formula": "ZrNiGa", "space_group": "P-62m", "share_of_atoms": 0.167, "formation_energy_eV_per_atom": -0.691, "structure_is_from": "the Materials Project"}], "energy_above_that_mixture_meV_per_atom": 24}, "structure": {"cell": {"a": 3.355, "b": 12.391, "c": 7.18}, "sites": [["Zr", "2a", 0, 0, 0], ["Zr", "4d", 0, 0.1973, 0.3978], ["Ni", "2a", 0, 0, 0.6027], ["Ir", "4e", 0.5, 0.1683, 0.0966], ["Zn", "2b", 0.5, 0, 0.3413], ["Ga", "4e", 0.5, 0.1267, 0.7252]], "relaxed_in": "r²SCAN", "before_relaxation": {"source": "a calculated one from the Open Quantum Materials Database", "space_group": "Amm2", "cell": {"a": 3.44, "b": 12.385, "c": 7.154}, "sites": [["Zr", "2a", 0, 0, 0], ["Zr", "4d", 0, 0.1993, 0.3948], ["Ni", "2a", 0, 0, 0.6007], ["Ir", "4e", 0.5, 0.1679, 0.0953], ["Zn", "2b", 0.5, 0, 0.3428], ["Ga", "4e", 0.5, 0.1256, 0.7224]]}}, "notes_on_the_results": {"notes": ["The formation energy is relative to ω-Zr (lower in r²SCAN than its usual form), ferromagnetic fcc Ni, fcc Ir, hcp Zn and α-Ga.", "No lower state came from starting with parallel spins."]}, "run_times": {"relaxation_and_ground_state": ["The learned potential PET-OMat, first guess at the structure, which DFT may not use (9 atoms): 9 s on 4 vCPUs (AMD EPYC).", "r²SCAN single point, 5 runs (9 atoms): from 13 s (224 k-points, light settings) to 32 s (600 k-points) on 4 vCPUs (AMD EPYC), summing to 2.0 min.", "r²SCAN relaxation, 2 runs (9 atoms, 5 steps): 16 s (275 k-points) and 29 s (600 k-points) on 16 vCPUs.", "r²SCAN single point with band energies (9 atoms, 288 k-points, bands at 256 k-points): 13 s on 16 vCPUs (AMD EPYC).", "r²SCAN single point with density of states (9 atoms, 144 k-points, 1,152-point k-mesh for the density of states): 12 s on 16 vCPUs (AMD EPYC).", "r²SCAN+SOC single point with density of states (9 atoms, 144 k-points, 1,152-point k-mesh for the density of states): 41 s on 16 vCPUs (AMD EPYC).", "Together these used 38 vCPU-minutes."]}}